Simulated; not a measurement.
{"formula": "ZnSn(SO4)3", "space_group": "R3c", "property": "band gap", "method": {"name": "HSE06, without phonons or spin–orbit coupling, but for the values that name the coupling", "program": "dft"}, "notes": ["The change that spin–orbit coupling makes to the gap is from HSE06 made self-consistent with it."], "structure": {"cell": {"a": 8.651, "c": 21.581}, "sites": [["Zn", "6a", 0, 0, -0.0067], ["Sn", "6a", 0, 0, 0.21], ["S", "18b", -0.0027, 0.2907, 0.1023], ["O", "18b", 0.0138, 0.1872, 0.7705], ["O", "18b", -0.0103, 0.1891, 0.0482], ["O", "18b", 0.1477, 0.4526, 0.8277], ["O", "18b", 0.161, 0.4606, 0.1048]], "relaxed_in": "r²SCAN", "starting_structure": "a calculated one from the Materials Project"}, "values": {"band_gap_eV": 4.59, "gap_type": "direct", "valence_top_at": "Γ", "conduction_bottom_at": "Γ", "least_direct_gap_eV": 4.59, "band_gap_with_spin_orbit_eV": 4.59, "least_direct_gap_with_spin_orbit_eV": 4.59}, "ground_state": {"method": "r²SCAN", "program": "dft", "energy_above_hull_meV_per_atom": 0, "band_gap_eV": 3.42, "band_gap_with_spin_orbit_eV": 3.43, "magnetic_order": "none"}, "notes_on_the_results": {"on_the_method": {"known_error": "In our tests on crystals other than halides to which it gave 4 to 6 eV, HSE06 missed 14 measured band gaps by 0.4 eV on average, nearly always too narrow, and 28 edges of absorption by as much, either way."}}, "run_times": {"this_property": ["HSE06 single point with band energies (34 atoms, 16 k-points, bands at 2 k-points): 73 s on 16 vCPUs (Intel Xeon).", "HSE06 single point (34 atoms, 2×2×2 k-mesh): 18 s on 16 vCPUs (AMD EPYC).", "HSE06+SOC single point (34 atoms, 2×2×2 k-mesh): 86 s on 16 vCPUs (AMD EPYC).", "Together these used 47 vCPU-minutes."]}}